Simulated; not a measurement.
{"formula": "RbNaPbO3", "space_group": "C2/c", "property": "relaxed structure and formation energy", "method": {"name": "r²SCAN", "program": "dft", "known_error": "On oxides and halides in our tests, it missed measured formation enthalpies by 0.07 eV per atom and volumes by 1% on average. Its competing phases and elements may have used any of our builds. Put on one zero, their energies agreed within 0.13 meV per atom in nine of ten, but about one magnetic run in fifty ended in another state."}, "notes": ["A learned potential took the relaxation's first steps, and DFT finished it. No distortion of lower symmetry was looked for, except any that an order of spins or orbitals brings, so the crystal may be unstable against one.", "The values with spin–orbit coupling rest on a further run, with no atom moved. All the others leave it out. In our tests on four compounds of Pb, formation energies lay 0.12 eV per atom below measured enthalpies on average without the coupling, and 0.03 below with it.", "The hull is built from a list of measured and predicted phases of these elements, in the same method. Most of those were relaxed by a learned potential and then loosely by DFT, which in a few left the potential's cell as it was.", "Without spin–orbit coupling, which lowers free atoms of Tl, Pb, Bi and Po, the cohesive energy is too high.", "A label such as O1 counts that element's sites, in the structure's order.", "The formation energy is relative to bcc Rb, bcc Na, fcc Pb and O₂ molecules.", "Our list of phases has no other structure of this formula, so none was compared.", "The gap in r²SCAN is typically 20 to 30% too narrow, by our tests."], "structure": {"cell": {"a": 6.027, "b": 11.792, "c": 5.923, "beta": 99.94}, "sites": [["Rb", "4e", 0, 0.2412, 0.25], ["Na", "4e", 0, 0.9266, 0.25], ["Pb", "4e", 0, 0.5624, 0.25], ["O", "4e", 0, 0.7343, 0.25], ["O", "8f", 0.2283, 0.467, 0.495]], "relaxed_in": "r²SCAN", "before_relaxation": {"source": "a calculated one, made by putting other elements into a structure from the Materials Project or the Crystallography Open Database and relaxing it with the learned potential PET-OMat", "space_group": "C2/c", "cell": {"a": 6.129, "b": 12.102, "c": 5.987, "beta": 99.4}, "sites": [["Rb", "4e", 0, 0.2427, 0.25], ["Na", "4e", 0, 0.9253, 0.25], ["Pb", "4e", 0, 0.562, 0.25], ["O", "4e", 0, 0.7321, 0.25], ["O", "8f", 0.2283, 0.468, 0.4941]]}}, "values": {"formation_energy_eV_per_atom": -1.391, "energy_above_hull_meV_per_atom": 31, "cohesive_energy_eV_per_atom": 3.58, "band_gap_eV": 1.6, "gap_is_direct": false, "least_direct_gap_eV": 1.61, "density_g_per_cm3": 5.83, "volume_Å3_per_atom": 17.27, "magnetic_order": "none", "formation_energy_with_spin_orbit_eV_per_atom": -1.356, "band_gap_with_spin_orbit_eV": 1.61, "least_direct_gap_with_spin_orbit_eV": 1.62, "dimensions_of_bonding": 3, "is_polar": false, "nearest_neighbours_Å": {"Pb–O": 2.03, "Na–O": 2.27, "Rb–O": 2.98}, "neighbours": {"Rb": "8 O at 2.98 to 3.23 Å [RbO₈ cube]", "Na": "5 O (1 at 2.27, 2 at 2.38 and 2 at 2.42 Å) [distorted NaO₅ trigonal bipyramid]", "Pb": "5 O (1 at 2.03, 2 at 2.14 and 2 at 2.24 Å) [PbO₅ trigonal bipyramid]", "O1": "1 Pb at 2.03 Å, 1 Na at 2.27 Å and 4 Rb (2 at 2.98 and 2 at 3.01 Å)", "O2": "2 Pb at 2.14 and 2.24 Å, 2 Na at 2.38 and 2.42 Å and 2 Rb at 3.18 and 3.23 Å"}, "shortest_distances_of_other_pairs_Å": {"Pb–Pb": 3.31, "Na–Pb": 3.41, "Na–Na": 3.43, "Rb–Na": 3.56, "Rb–Pb": 3.68, "Rb–Rb": 3.85}, "lowest_mixture_of_other_formulas": [{"formula": "Na2PbO3", "space_group": "C2/c", "share_of_atoms": 0.5, "formation_energy_eV_per_atom": -1.494, "structure_is_from": "the Materials Project"}, {"formula": "Rb2PbO3", "space_group": "Pnma", "share_of_atoms": 0.5, "formation_energy_eV_per_atom": -1.349, "structure_is_from": "the Materials Project"}], "energy_above_that_mixture_meV_per_atom": 31}, "notes_on_the_results": {"notes": ["Through its 5 O, Na shares edges with 2 Na and 2 Pb, and corners with 5 Pb. Through its 5 O, Pb shares edges with 2 Na and 2 Pb, and corners with 5 Na. That count leaves out Rb.", "No moments survive from a start with parallel spins.", "The band gap is indirect, from a point near k = (0, 0.53, 0) to Γ. At their nearest, the two edges' k-points lie 0.28 Å⁻¹ apart. The least direct gap lies at Γ. Here k is in the reciprocal axes of the conventional cell."]}, "run_times": {"relaxation_and_ground_state": ["The learned potential PET-MAD, first guess at the structure, which DFT may not use (12 atoms): 15 s on 4 vCPUs (AMD EPYC).", "r²SCAN single point, 3 runs (12 atoms): from 8 s (32 k-points) to 18 s (192 k-points) on 4 vCPUs (Intel Xeon), summing to 38 s.", "r²SCAN relaxation (12 atoms, 45 k-points, 4 steps): 13 s on 4 vCPUs (Intel Xeon).", "r²SCAN single point with band energies (12 atoms, 45 k-points, bands at 113 k-points): 12 s on 16 vCPUs (Intel Xeon).", "r²SCAN single point with band energies (12 atoms, 45 k-points, bands at 14 k-points): 10 s on 4 vCPUs (Intel Xeon).", "r²SCAN+SOC single point with band energies (12 atoms, 32 k-points, bands at 11 k-points): 6 s on 16 vCPUs (Intel Xeon).", "Together these used 9.9 vCPU-minutes."]}}